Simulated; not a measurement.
{"reaction": "SeH(SH) → Se + H2S", "what": "Reductive elimination of H–SH from hydrido(sulfanyl)selenium, in the gas", "ligands": {"SH": "sulfanyl"}, "about": "Each species is calculated as one uncharged molecule in vacuum, in its lowest form found, whatever its form in a real solid, liquid or vapour. Molecules are chosen to fill series, and some have never been made.", "series": ["Reductive elimination of H–SH from MH(SH), in the gas", "Reductive elimination of H–X from SeHX, in the gas"], "method": {"program": "The DFT code, in Gaussian basis sets, with all electrons and scalar relativity (X2C).", "structures": "Shapes, conformers and spins were searched with the learned potential OrbMol-v2. The lowest few of each spin were then relaxed in PBE0-D3(BJ), which also gave the harmonic vibrations. That used x2c-TZVPPall on C and H, and the energies' basis on other atoms.", "energies": "Single points on those structures, each with a search for lower electronic states, in x2c-TZVPPall (quadruple zeta from K on) with added diffuse functions, and with no counterpoise correction. Open shells are unrestricted, and so is a singlet where that lowers it. Each species has the spin that is lowest in ωB97M-V, which is the main method. ωB97M(2) is a double hybrid.", "CCSD(T)": "On restricted Hartree–Fock orbitals, in x2c-TZVPPall, plus MP2's change on going to x2c-QZVPPall with added diffuse functions. Hf to Hg instead have cc-pwCVTZ-PP and cc-pwCVQZ-PP, with core potentials. The valence is correlated, with any shells just under it, and the rest is frozen. It isn't extrapolated to a complete basis.", "thermal_terms": "An ideal gas at 1 bar, of rigid rotors with PBE0-D3(BJ)'s unscaled harmonic vibrations. The entropy of modes under about 100 cm⁻¹ is damped by Grimme's formula. Only one conformer counts, so entropies and free energies of floppy molecules are rough. All the methods share these terms, and the spin–orbit shift.", "charges_and_bond_orders": "Intrinsic charges and spin populations come from the DFT code's own form of intrinsic atomic orbitals, and bond orders are Wiberg–Mayer indices in similar orbitals.", "spin_orbit_coupling": "Only degenerate radicals' first-order lowering is counted, from their PBE0 orbitals, or for a free atom from the DFT code's built-in PBE atom."}, "check_against_measurements": "This reaction counts as unchecked, as the check had too few cases like it. On 16 measured enthalpies of reductive elimination (of H2, CH4, SiH4 or a halogen, mostly from groups 13 and 14), ωB97M-V is off by a mean of 11 kJ/mol (3.7%), and passes the marks that were set beforehand.", "check_of_the_search": "Of 139 random reactions that were searched again, with 2.5 times the effort and other random starts, 0 of 263 species and 2 of 32 saddles came out over 4 kJ/mol lower. The largest fall in a barrier was 41 kJ/mol (13%). The reaction enthalpies moved by a mean of 0.1 kJ/mol (0.04%). That leaves out 1 whose repeat hadn't ended.", "products_less_reactants": {"enthalpy_at_298_K_kJ_per_mol": {"ωB97M-V": 162.7, "PBE0-D3(BJ)": 179.1, "r²SCAN-D4": 178.3, "ωB97M(2)": 169.1, "CCSD(T)": 161.5}, "agreement": "The 5 values agree on its sign. They span 18 kJ/mol, or 11% of ωB97M-V's.", "its_parts_kJ_per_mol": {"ωB97M-V electronic energy": 175.6, "spin–orbit shift": -12.1, "PBE0-D3(BJ) zero-point energy": -5.1, "heating to 298 K": 4.3}, "PBE0-D3(BJ)_entropy_at_298_K_J_per_mol_K": 106, "ωB97M-V_Gibbs_energy_at_1_bar_kJ_per_mol": {"298 K": 131, "500 K": 110, "700 K": 88}, "D3(BJ)_dispersion's_part_of_PBE0's_value_kJ_per_mol": 4.8}, "barrier": {"path": "One step, in the reactant's spin, in which a hydrogen moves from the centre to the ligand, which leaves. No other mechanism was searched, and one may be faster. No saddle in the product's spin was searched, nor the crossing to it, so the real rate may be higher or lower by powers of ten.", "search": "It's the lowest found in 16 tries with the learned potential OrbMol-v2, refined in PBE0-D3(BJ). It was followed downhill to both sides in PBE0-D3(BJ) too.", "check_against_measurements": "This reaction counts as unchecked, as the check had too few cases like it. A check on 9 measured activation energies (of β-hydride elimination from alkyls of B, Al and Ga, and of the decay of SiH4, Si2H6 and GeH4) missed its marks, as only 5 gave a saddle in PBE0. With ωB97M-V added for such saddles, 9 of the same cases give one, and ωB97M-V is off by a mean of 10 kJ/mol (6.3%), and most on Si2H6, whose saddle lies under its products. Its changes between like molecules are 83% off, and too few are clear for a verdict.", "notes": ["The saddle is a singlet, and leads to products of that spin or to their complex. Reaching the triplet product needs a change of spin, and a saddle in that spin may lie lower.", "In enthalpy the saddle lies below the separate products, so parting those takes more than this barrier."], "from_the_separate_reactants_to_the_saddle_without_tunnelling": {"enthalpy_at_298_K_kJ_per_mol": {"ωB97M-V": 161.7, "PBE0-D3(BJ)": 154.8, "r²SCAN-D4": 152.1, "ωB97M(2)": 161.8, "CCSD(T)": 159.5}, "agreement": "The 5 values agree on its sign. They span 10 kJ/mol, or 6% of ωB97M-V's.", "its_parts_kJ_per_mol": {"ωB97M-V electronic energy": 166.9, "spin–orbit shift": 0.0, "PBE0-D3(BJ) zero-point energy": -4.6, "heating to 298 K": -0.6}, "PBE0-D3(BJ)_entropy_at_298_K_J_per_mol_K": -3, "ωB97M-V_Gibbs_energy_at_1_bar_kJ_per_mol": {"298 K": 163, "500 K": 163, "700 K": 165}, "D3(BJ)_dispersion's_part_of_PBE0's_value_kJ_per_mol": -0.1}, "saddle_in_PBE0-D3(BJ)": {"imaginary_wavenumber_cm⁻¹": 828, "breaking": [{"bond": "Se–H", "length_Å": 1.91, "order": 0.26}, {"bond": "Se–S", "length_Å": 2.299, "order": 0.96}], "forming": [{"bond": "S–H", "length_Å": 1.43, "order": 0.7}], "moving_hydrogen's_intrinsic_charge_e": 0.19, "centre's_intrinsic_charge_e": -0.42, "atoms_Å": "Se 0.000 0.000 0.000; H -1.540 0.076 1.127; S -2.152 0.806 0.061; H -1.958 2.005 0.650"}}, "rates": {"method": "Transition-state theory for this one path, with no tunnelling or recrossing. It's capped where the step or its reverse would outrun the collisions of hard spheres 5 Å across. No saddle in the product's spin was searched, nor the crossing to it, so the real rate may be higher or lower by powers of ten. It's the forward rate alone, in the high-pressure limit, so a small molecule at a reactor's pressure can be far slower, and a surface far faster. The rates aren't checked against measurements, and an error of 10 kJ/mol changes one 8-fold at 300 °C. The methods share their entropies, whose error can be tenfold too, and isn't in the spread.", "200 °C": {"log10_of_the_rate_per_s": {"ωB97M-V": -5.0, "PBE0-D3(BJ)": -4.3, "r²SCAN-D4": -4.2, "ωB97M(2)": -5.0, "CCSD(T)": -4.8}, "spread_across_methods_in_powers_of_ten": 0.8, "in_ωB97M-V": {"set_by": "the saddle", "ΔH_kJ_per_mol": 161, "log10_of_the_prefactor_of_exp(−ΔH/RT)_per_s": 12.7}}, "300 °C": {"log10_of_the_rate_per_s": {"ωB97M-V": -1.9, "PBE0-D3(BJ)": -1.2, "r²SCAN-D4": -1.0, "ωB97M(2)": -1.9, "CCSD(T)": -1.7}, "spread_across_methods_in_powers_of_ten": 0.9, "in_ωB97M-V": {"set_by": "the saddle", "ΔH_kJ_per_mol": 160, "log10_of_the_prefactor_of_exp(−ΔH/RT)_per_s": 12.7}}, "400 °C": {"log10_of_the_rate_per_s": {"ωB97M-V": 0.4, "PBE0-D3(BJ)": 0.9, "r²SCAN-D4": 1.1, "ωB97M(2)": 0.4, "CCSD(T)": 0.5}, "spread_across_methods_in_powers_of_ten": 0.8, "in_ωB97M-V": {"set_by": "the saddle", "ΔH_kJ_per_mol": 159, "log10_of_the_prefactor_of_exp(−ΔH/RT)_per_s": 12.7}}}, "species": [{"species": "SeH(SH)", "name": "hydrido(sulfanyl)selenium", "formula": "H2SSe", "spin": "singlet", "starts_relaxed": {"by the learned potential": 24, "by DFT, until clearly higher": 3}, "in_PBE0-D3(BJ)": {"bonds_to_the_centre": [{"ligand": "H", "count": 1, "distances_Å": {"Se–H": 1.472}, "bond_order": 0.96, "relaxed_force_constant_N_per_m": 332, "ligand's_intrinsic_charge_e": 0.08}, {"ligand": "SH", "count": 1, "distances_Å": {"Se–S": 2.19}, "bond_order": 1.03, "relaxed_force_constant_N_per_m": 236, "ligand's_intrinsic_charge_e": -0.05}], "angles_degrees": {"H–Se–S": [97]}, "centre's_charge_e": {"intrinsic": -0.03, "Bader": 0.21}, "dipole_moment_D": 1.0, "highest_filled_level_eV": -7.2, "orbital_gap_eV": 5.7, "zero_point_energy_kJ_per_mol": 45.0, "entropy_at_298_K_J_per_mol_K": 277, "strongest_harmonic_infrared_bands_[cm⁻¹,km/mol]": [[404, 8], [419, 1], [785, 5], [847, 3], [2384, 15]], "atoms_Å": "Se 0.000 0.000 0.000; H -0.554 -0.736 1.148; S -1.822 1.100 -0.514; H -1.601 2.187 0.246"}}, {"species": "Se", "name": "selenium atom", "formula": "Se", "spin": "triplet", "⟨S²⟩_in_ωB97M-V": 2.003, "spins_tried": ["singlet", "triplet"], "electronic_energies_of_other_low_spins_over_this_one_kJ_per_mol": {"broken-symmetry singlet (a mixture of spins, with ⟨S²⟩ = 1.01 in ωB97M-V)": {"ωB97M-V": 37.3, "PBE0-D3(BJ)": 37.9, "r²SCAN-D4": 34.9, "ωB97M(2)": 42.4}}, "in_PBE0-D3(BJ)": {"centre's_intrinsic_spin_population": 2.0, "dipole_moment_D": 0.0, "highest_filled_level_eV": -6.86, "orbital_gap_eV": 2.66, "zero_point_energy_kJ_per_mol": 0.0, "entropy_at_298_K_J_per_mol_K": 177, "atoms_Å": "Se 0.000 0.000 0.000"}}, {"species": "H2S", "name": "hydrogen sulfide", "formula": "H2S", "smiles": "S", "spin": "singlet"}], "run_times": ["search over shapes, conformers and spins, with the learned potential OrbMol-v2, 2 runs (3 to 4 atoms): 15 to 17 s each on 4 vCPUs (AMD EPYC).", "PBE0-D3(BJ) relaxations and vibrations, in the DFT code, 3 runs (1 to 4 atoms): 8 to 79 s each on 4 vCPUs (AMD EPYC).", "single points in four functionals, with PBE0's charges and bond orders, in the DFT code, 5 runs (1 to 4 atoms): 10 to 37 s each on 4 vCPUs (AMD EPYC).", "CCSD(T) in a triple-zeta basis, and MP2 in a quadruple-zeta one, in the DFT code, 4 runs (1 to 4 atoms): 7 to 15 s each on 4 vCPUs (AMD EPYC).", "search for the saddle point, with the learned potential OrbMol-v2 (4 atoms): 77 s on 4 vCPUs (Intel Xeon).", "PBE0-D3(BJ) saddle search and vibrations, in the DFT code (4 atoms): 77 s on 4 vCPUs (AMD EPYC)."]}